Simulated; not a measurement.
{"formula": "C18H14FNO3S", "space_group": "P-1", "property": "orbital make-up of the electronic states", "method": {"name": "r²SCAN+rVV10, with Löwdin's projections of the states", "program": "our DFT code", "known_error": "In our tests on 61 crystals, our DFT code and VASP agreed within 0.05 eV on a centre and 1 point on a share nine times in ten, but another choice of orbitals often changes a share by 10 to 60% of itself, and typically moves a centre by 0.1 eV, or by 0.3 for an early metal's d and 0.7 for a metal's p."}, "notes": ["Our DFT code projects the states on free atoms' orbitals, made orthogonal by Löwdin's method, and our own script averages over energy, so counts and shares are approximate.", "A shell's centre is the mean energy of the middle 80% of its filled states, over all its element's atoms, and its marks are the means around their 10% and 90% points. Its count includes its share of the bonds, so a formally empty shell has one too.", "Energies are from the valence-band top, and states are counted down to −12 eV. A shell may have gaps between its marks, so its centre is a mean and needn't be a level. Weight in a distant band can pull a mark far out, and the centre too.", "The shares of the highest filled and the lowest empty state are means over any states that are degenerate with them. Those within 0.3 eV can differ, since a flatter band nearby can outweigh that state.", "The rest of the states lies in shells that aren't named, such as most elements' outer s, or in no orbital, as between the atoms.", "The remaining notes are on the crystal's structure and ground state.", "In a crystal of molecules, the gap in r²SCAN+rVV10 was typically 35 to 45% narrower than by G₀W₀ in our tests."], "caution": "Some of these results are doubtful; see the notes after them.", "values": {"filled_shells": {"C 2p": {"electrons_per_atom": 2.8, "centre_eV": -4.76, "lower_mark_eV": -9.6, "upper_mark_eV": -0.9}, "H 1s": {"electrons_per_atom": 0.7, "centre_eV": -5.86, "lower_mark_eV": -9.9, "upper_mark_eV": -3.2}, "O 2p": {"electrons_per_atom": 4.6, "centre_eV": -4.1, "lower_mark_eV": -8.1, "upper_mark_eV": -2.0}, "N 2p": {"electrons_per_atom": 3.9, "centre_eV": -5.45, "lower_mark_eV": -10.3, "upper_mark_eV": -1.2}, "S 3p": {"electrons_per_atom": 1.6, "centre_eV": -7.82, "lower_mark_eV": -11.1, "upper_mark_eV": -4.5}, "F 2p": {"electrons_per_atom": 5.2, "centre_eV": -6.23, "lower_mark_eV": -9.6, "upper_mark_eV": -3.4}}, "shares_within_0.3_eV_of_the_valence_band_top_percent": {"C 2p": 69, "O 2p": 19, "N 2p": 9, "S 3p": 1, "H 1s": 1, "the rest": 2}, "shares_within_0.3_eV_of_the_conduction_band_bottom_percent": {"C 2p": 84, "S 3p": 4, "O 2p": 3, "N 2p": 2, "F 2p": 1, "the rest": 7}, "shares_of_the_highest_filled_state_percent": {"C 2p": 71, "O 2p": 17, "N 2p": 9, "S 3p": 1, "the rest": 2}, "shares_of_the_lowest_empty_state_percent": {"C 2p": 84, "S 3p": 4, "O 2p": 3, "N 2p": 2, "the rest": 7}}, "structure": {"cell": {"a": 8.081, "b": 9.419, "c": 11.314, "alpha": 102.22, "beta": 108.69, "gamma": 103.03}, "sites": [["C", "2i", 0.0335, 0.4785, 0.1854], ["C", "2i", 0.0666, 0.3513, 0.1241], ["C", "2i", 0.1469, 0.6229, 0.2026], ["C", "2i", 0.2113, 0.3631, 0.0817], ["C", "2i", 0.2095, 0.1689, 0.6391], ["C", "2i", 0.2229, 0.1206, 0.5185], ["C", "2i", 0.2358, 0.3228, 0.6951], ["C", "2i", 0.2285, 0.8153, 0.6943], ["C", "2i", 0.2341, 0.7726, 0.5707], ["C", "2i", 0.2621, 0.2276, 0.4561], ["C", "2i", 0.2741, 0.4287, 0.6307], ["C", "2i", 0.2868, 0.3813, 0.5098], ["C", "2i", 0.2925, 0.638, 0.161], ["C", "2i", 0.3253, 0.5082, 0.1014], ["C", "2i", 0.3897, 0.8614, 0.8056], ["C", "2i", 0.3997, 0.7755, 0.5569], ["C", "2i", 0.4399, 0.1819, 0.3317], ["C", "2i", 0.4444, 0.1381, 0.2066], ["H", "2i", 0.0806, 0.5374, 0.783], ["H", "2i", 0.1191, 0.724, 0.2472], ["H", "2i", 0.0998, 0.8147, 0.7047], ["H", "2i", 0.1083, 0.7363, 0.484], ["H", "2i", 0.18, 0.087, 0.6898], ["H", "2i", 0.1612, 0.0396, 0.1072], ["H", "2i", 0.2041, 0.0016, 0.4732], ["H", "2i", 0.2287, 0.3597, 0.7902], ["H", "2i", 0.2952, 0.5488, 0.6743], ["H", "2i", 0.316, 0.4615, 0.4575], ["H", "2i", 0.3812, 0.75, 0.1739], ["H", "2i", 0.3879, 0.8963, 0.9026], ["H", "2i", 0.4043, 0.7424, 0.4606], ["H", "2i", 0.4382, 0.5193, 0.0689], ["O", "2i", 0.0668, 0.1073, 0.8905], ["O", "2i", 0.2711, 0.179, 0.3341], ["O", "2i", 0.4031, 0.2444, 0.9711], ["N", "2i", 0.2776, 0.09, 0.0945], ["S", "2i", 0.2404, 0.1958, -0.0029], ["F", "2i", 0.045, 0.7884, 0.8968]], "relaxed_in": "r²SCAN+rVV10", "starting_structure": "a measured one from the Crystallography Open Database"}, "ground_state": {"method": "r²SCAN+rVV10", "program": "our DFT code", "energy_above_hull_meV_per_atom": 268, "magnetic_order": "none"}, "notes_on_the_results": {"notes": ["What a shell has below the lowest energy that is counted, as in the 2s bands of N, O and F, is left out, so its count can be short. That limit may run through a band here, so the marks and centres of N 2p and S 3p may depend on it."]}, "run_times": {"this_property": ["Our DFT code, r²SCAN+rVV10 single point with density of states (76 atoms, 36 k-points, 336-point k-mesh for the density of states): 8.5 min on 16 vCPUs (Intel Xeon)."]}}